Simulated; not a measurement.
{"formula": "Ba9La2S12", "space_group": "C2/m", "property": "band gap under pressure", "method": {"name": "r²SCAN+rVV10, from cells of slightly less and more volume with the shape and atoms relaxed, at 0 K", "program": "dft", "known_error": "In our tests of r²SCAN on nine mostly stiff crystals without moments, the gap's dE/d ln V was on average 1.0 eV from the measured one and its dE/dP 7 meV per GPa, though a soft crystal's error per GPa can be many times that."}, "notes": ["The remaining notes are on the crystal's structure and ground state.", "The gap in r²SCAN+rVV10 is typically 20 to 30% too narrow, by our tests."], "structure": {"cell": {"a": 7.716, "b": 13.362, "c": 14.67, "beta": 100.1}, "sites": [["Ba", "2a", 0, 0, 0], ["Ba", "4g", 0, 0.3305, 0], ["Ba", "4i", 0.2591, 0, 0.741], ["Ba", "8j", 0.2406, 0.3395, 0.7407], ["La", "4h", 0, 0.1667, 0.5], ["S", "4i", 0.0972, 0, 0.3874], ["S", "4i", 0.3757, 0, 0.1253], ["S", "8j", 0.123, 0.1664, 0.8685], ["S", "8j", 0.1451, 0.3173, 0.3874]], "relaxed_in": "r²SCAN+rVV10", "starting_structure": "a calculated one from the Materials Project"}, "values": {"gap_slope_with_pressure_meV_per_GPa": -36.0, "gap_slope_with_log_volume_eV": 1.65, "least_direct_gap_slope_with_log_volume_eV": null, "hydrostatic_bulk_modulus_GPa": 45.7}, "ground_state": {"method": "r²SCAN+rVV10", "program": "dft", "energy_above_hull_meV_per_atom": 51, "band_gap_eV": 2.56, "magnetic_order": "none"}, "notes_on_the_results": {"notes": ["With 2% less and more volume (steps of 0.02 in ln V), and the shape and atoms relaxed, the pressure changes by +0.96 and −0.87 GPa, which is a bulk modulus of 45.7 GPa. Each 1% of volume changes a by 0.34%, b by 0.35% and c by 0.31%, and the angles too.", "The r²SCAN+rVV10 gap changes by −34 meV when squeezed and by +32 meV when stretched, so dE/d ln V is 1.65 eV and dE/dP is −36.0 meV per GPa.", "The least direct gap is given no slope, since the cell folds the bands of a smaller one."]}, "run_times": {"this_property": ["r²SCAN+rVV10 relaxation in a fixed cell, 7 runs (23 atoms, 60 k-points): from 21 s (1 step) to 52 s (4 steps) on 16 vCPUs (AMD EPYC), summing to 4.1 min.", "r²SCAN+rVV10 single point with band energies, 3 runs (23 atoms, 12 k-points, bands at 25 k-points): 15 to 18 s each on 16 vCPUs (AMD EPYC), summing to 49 s.", "Together these used 79 vCPU-minutes."]}}